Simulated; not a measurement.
{"formula": "Sr2Mg3Zn4", "space_group": "Cmce", "property": "plasma frequency and Fermi velocity", "method": {"name": "r²SCAN", "program": "The DFT code and BoltzTraP2 26.3.1", "known_error": "In our tests on 28 metals, its plasma frequencies missed the measured ones by 13% in the median and were mostly too high, most of all in the magnets Fe and FeSn, at 1.7 and 2.6 times the measured."}, "notes": ["BoltzTraP2 interpolated the bands from 4173 irreducible k-points. The sums over the Fermi surface are at 300 K, without spin–orbit coupling. The plasma frequency is Drude's, unscreened. All electrons are taken to have one mean free path λ, which isn't calculated. Correlations that make electrons heavier are left out."], "structure": {"cell": {"a": 6.328, "b": 17.596, "c": 7.637}, "sites": [["Sr", "8f", 0, 0.1008, 0.4003], ["Mg", "4a", 0, 0, 0], ["Mg", "8e", 0.25, 0.2643, 0.25], ["Zn", "8e", 0.25, 0.4263, 0.25], ["Zn", "8f", 0, 0.1592, 0.9897]], "relaxed_in": "r²SCAN", "starting_structure": "a calculated one from the Alexandria database"}, "values": {"plasma_frequency_eV": 3.66, "rms_fermi_velocity_1e5_m_per_s": 5.04, "resistivity_times_mean_free_path_1e-16_ohm_m2": 20.0, "lowest_plasma_frequency_eV": 3.35, "highest_plasma_frequency_eV": 4.02, "resistivity_times_mean_free_path_along_best_axis_1e-16_ohm_m2": 17.1, "resistivity_times_mean_free_path_along_worst_axis_1e-16_ohm_m2": 22.5}, "ground_state": {"method": "r²SCAN", "program": "dft", "energy_above_hull_meV_per_atom": 71, "magnetic_order": "none"}, "notes_on_the_results": {"notes": ["The plasma frequency is 4.02 eV along a, 3.57 along b and 3.35 along c, with a root mean square of 3.66. On their own k-mesh, these sums have 0.48 states per eV and atom at the Fermi level.", "The resistivity times λ is 17.1 × 10⁻¹⁶ Ω m² along a, 21.1 along b and 22.5 along c, with a harmonic mean of 20.0."]}, "run_times": {"this_property": ["r²SCAN single point with band energies, 13 runs (18 atoms, 120 k-points): from 24 s (bands at 235 k-points) to 3.9 min (bands at 1,391 k-points) on 16 vCPUs (Intel Xeon), summing to 17 min.", "BoltzTraP2, band interpolation and Boltzmann transport, 5 runs (18 atoms): from 3 s (10 bands, 40 irreducible k-points) to 13 s (10 bands, 1,546 irreducible k-points) on 4 vCPUs (Intel Xeon), summing to 27 s.", "BoltzTraP2, band interpolation and Boltzmann transport (18 atoms, 10 bands, 4,173 irreducible k-points): 54 s on 32 vCPUs (Intel Xeon).", "Together these used 5.1 vCPU-hours."]}}